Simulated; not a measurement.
{"formula": "Ho3GaS6", "space_group": "Cmc2_1", "property": "electric field gradients and quadrupole couplings", "method": {"name": "r²SCAN", "program": "our DFT code", "known_error": "In our tests on 74 crystals, 83 quadrupole couplings of various elements lay typically 10% from the measured ones, and within 25% four times in five, though small ones can be far off."}, "notes": ["The gradients are for atoms at rest. Vzz is the tensor's principal value of largest size. A coupling is the size of eQVzz/h, for the isotope's tabulated quadrupole moment Q (Stone, IAEA, INDC(NDS)-0833, 2021). A site's number counts its element's sites in the structure's order.", "Any hyperfine field from the 4f moments of Ho is left out.", "The remaining notes are on the crystal's structure and ground state.", "Ho is calculated as trivalent, with its 4f electrons held in the core, so their moment and levels are left out. Its PAW file is pslibrary's, regenerated with an added f projector that was set by agreement with VASP.", "The gap in r²SCAN is usually too narrow, but the 4f levels that are left out, above all Pr's and Tb's, can really lie inside a wide gap, and make the real one narrower still."], "caution": "Some of these results are doubtful; see the notes after them.", "values": {"sites": {"Ho1": {"Vzz_1e21_V_per_m2": null}, "Ho2": {"Vzz_1e21_V_per_m2": null}, "Ga": {"Vzz_1e21_V_per_m2": -2.73, "asymmetry": 0.9, "Vzz_axis": "along c (towards a neighbouring S)", "isotope": "69Ga", "quadrupole_coupling_size_MHz": 11.3, "highest_NQR_line_MHz": 6.38}, "S1": {"Vzz_1e21_V_per_m2": 11.2, "asymmetry": 0.14, "isotope": "33S", "quadrupole_coupling_size_MHz": 18.7, "highest_NQR_line_MHz": 9.39}, "S2": {"Vzz_1e21_V_per_m2": 5.52, "asymmetry": 0.13, "isotope": "33S", "quadrupole_coupling_size_MHz": 9.26, "highest_NQR_line_MHz": 4.64}, "S3": {"Vzz_1e21_V_per_m2": 1.32, "asymmetry": 1.0, "isotope": "33S", "quadrupole_coupling_size_MHz": 2.21, "highest_NQR_line_MHz": 1.28}, "S4": {"Vzz_1e21_V_per_m2": 7.79, "asymmetry": 0.44, "isotope": "33S", "quadrupole_coupling_size_MHz": 13.1, "highest_NQR_line_MHz": 6.74}}}, "structure": {"cell": {"a": 10.622, "b": 13.193, "c": 6.415}, "sites": [["Ho", "4a", 0, 0.0978, 0], ["Ho", "8b", 0.1848, 0.4006, 0.0896], ["Ga", "4a", 0, 0.299, 0.626], ["S", "4a", 0, 0.2826, 0.275], ["S", "4a", 0, 0.4595, 0.7714], ["S", "8b", 0.1627, 0.0307, 0.2936], ["S", "8b", 0.1656, 0.2325, 0.8054]], "relaxed_in": "r²SCAN", "starting_structure": "a calculated one from the Materials Project"}, "ground_state": {"method": "r²SCAN", "program": "our DFT code", "energy_above_hull_meV_per_atom": 0, "magnetic_order_without_4f_moments": "none"}, "notes_on_the_results": {"notes": ["In 10²¹ V/m², Vzz comes out as +7.63 (asymmetry 0.96) at Ho1 and −12.3 (asymmetry 0.43) at Ho2. That isn't given as a value, since the 4f electrons are frozen as a round shell, which leaves out their own gradient.", "By Löwdin's projections, Ga's p orbital along the axis of Vzz holds 0.60 electrons, and the two across it 0.55 each on average. These counts move charge from anions to cations, so they compare only between sites with like neighbours, and to about 0.03 electron. In our tests an imbalance of under 0.2 electron followed the gradient poorly.", "Where the asymmetry is near 1, Vzz's sign and axis say little."]}, "run_times": {"this_property": ["Our DFT code, r²SCAN single point with electric field gradients (20 atoms, 90 k-points): 31 s on 4 vCPUs (AMD EPYC).", "Our DFT code, r²SCAN single point (20 atoms, 90 k-points): 52 s on 4 vCPUs (AMD EPYC).", "Together these used 5.5 vCPU-minutes."]}}